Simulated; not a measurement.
{"formula": "Bi2(SO4)3", "space_group": "C2/c", "property": "orbital make-up of the electronic states", "method": {"name": "r²SCAN, with Löwdin's projections of the states", "program": "our DFT code", "known_error": "In our tests on 61 crystals, our DFT code and VASP agreed within 0.05 eV on a centre and 1 point on a share nine times in ten, but another choice of orbitals often changes a share by 10 to 60% of itself, and typically moves a centre by 0.1 eV, or by 0.3 for an early metal's d and 0.7 for a metal's p."}, "notes": ["Our DFT code projects the states on free atoms' orbitals, made orthogonal by Löwdin's method, and our own script averages over energy, so counts and shares are approximate.", "A shell's centre is the mean energy of the middle 80% of its filled states, over all its element's atoms, and its marks are the means around their 10% and 90% points. Its count includes its share of the bonds, so a formally empty shell has one too.", "What a shell has below the lowest energy that is counted, as in the 2s bands of N, O and F, is left out, so its count can be short.", "Energies are from the valence-band top, and states are counted down to −12 eV, or −17 for Bi 6s. A shell may have gaps between its marks, so its centre is a mean and needn't be a level. Weight in a distant band can pull a mark far out, and the centre too.", "The shares of the highest filled and the lowest empty state are means over any states that are degenerate with them. Those within 0.3 eV can differ, since a flatter band nearby can outweigh that state.", "The rest of the states lies in shells that aren't named, such as most elements' outer s, or in no orbital, as between the atoms.", "These states are calculated without spin–orbit coupling, which would split Bi 6p.", "The remaining notes are on the crystal's structure and ground state.", "A crystal with this formula and space group has been made, but this one began from another, predicted structure, and needn't have the same arrangement of atoms.", "With spin–orbit coupling a gap in r²SCAN is usually too narrow, so it needn't be nearer the real one than the gap without."], "structure": {"cell": {"a": 15.948, "b": 9.319, "c": 9.717, "beta": 125.91}, "sites": [["Bi", "8f", 0.1099, 0.2507, 0.068], ["S", "4e", 0, 0.0256, 0.25], ["S", "8f", 0.1327, 0.398, 0.7518], ["O", "8f", 0.0538, 0.1154, 0.2004], ["O", "8f", 0.0591, 0.2809, 0.6425], ["O", "8f", 0.0796, 0.0635, 0.8957], ["O", "8f", 0.0833, 0.4614, 0.1845], ["O", "8f", 0.16, 0.3805, 0.9258], ["O", "8f", 0.2261, 0.3844, 0.7567]], "relaxed_in": "r²SCAN", "starting_structure": "a calculated one from the Alexandria database"}, "values": {"filled_shells": {"Bi 6s": {"electrons_per_atom": 1.9, "centre_eV": -7.97, "lower_mark_eV": -11.5, "upper_mark_eV": -1.3}, "Bi 6p": {"electrons_per_atom": 1.1, "centre_eV": -5.61, "lower_mark_eV": -9.2, "upper_mark_eV": -1.6}, "S 3p": {"electrons_per_atom": 1.2, "centre_eV": -6.2, "lower_mark_eV": -7.6, "upper_mark_eV": -3.5}, "O 2p": {"electrons_per_atom": 4.9, "centre_eV": -3.01, "lower_mark_eV": -7.4, "upper_mark_eV": -0.6}}, "shares_within_0.3_eV_of_the_valence_band_top_percent": {"O 2p": 89, "Bi 6s": 8, "Bi 6p": 1, "the rest": 2}, "shares_within_0.3_eV_of_the_conduction_band_bottom_percent": {"Bi 6p": 69, "O 2p": 8, "S 3p": 3, "the rest": 19}, "shares_of_the_highest_filled_state_percent": {"O 2p": 87, "Bi 6s": 10, "Bi 6p": 1, "the rest": 2}, "shares_of_the_lowest_empty_state_percent": {"Bi 6p": 70, "O 2p": 8, "S 3p": 3, "Bi 6s": 1, "the rest": 18}}, "ground_state": {"method": "r²SCAN", "program": "our DFT code", "energy_above_hull_meV_per_atom": 32, "magnetic_order": "none"}, "notes_on_the_results": {"notes": ["The remaining notes are on the crystal's structure and ground state.", "The crystal lies 32 meV per atom above another structure of this formula, one from the Materials Project in space group C2/c too but with its atoms arranged differently.", "Without spin–orbit coupling, a wide gap in r²SCAN of an oxide of Bi is typically within about 10% of the measured edge of absorption."]}, "run_times": {"this_property": ["Our DFT code, r²SCAN single point with density of states (34 atoms, 4×4×4 k-mesh, 9×9×9 k-mesh for the density of states): 1.7 min on 16 vCPUs (AMD EPYC)."]}}